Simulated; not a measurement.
{"formula": "SrPbO3", "space_group": "Pnma", "property": "infrared spectrum", "method": {"name": "r²SCAN, from the harmonic vibrations at Γ and the Born charges", "program": "dft", "known_error": "In our tests of r²SCAN on 200 measured infrared and Raman lines of 41 crystals, half of the frequencies were within 1.6% and nine in ten within 7%, soft ones worst, but no intensity was compared with a measurement."}, "notes": ["By symmetry, the optical modes are 7Ag + 5B1g + 7B2g + 5B3g, seen in Raman spectra alone; 9B1u + 7B2u + 9B3u, seen in infrared spectra alone; and 8Au, seen in neither.", "Only a few kinds of bond are examined in naming a mode's motion, so it may also stretch others.", "The lines are at their harmonic, transverse frequencies. Stability away from Γ wasn't calculated. Intensities are areas, averaged over directions and for a mole of the formula as it's written. A relative one has the largest as 100, and is null where symmetry forbids the line. Brackets give the direction of the field that is absorbed. Only the main shares of the kinetic energy are given.", "The values leave out spin–orbit coupling."], "caution": "Some of these results are doubtful; see the notes after them.", "structure": {"cell": {"a": 6.013, "b": 8.355, "c": 5.876}, "sites": [["Sr", "4c", 0.0491, 0.25, 0.4875], ["Pb", "4a", 0, 0, 0], ["O", "4c", 0.4639, 0.25, 0.597], ["O", "8d", 0.2045, 0.5511, 0.7016]], "relaxed_in": "r²SCAN", "starting_structure": "a measured one from the Crystallography Open Database"}, "values": {"infrared_active_lines": 25, "strongest_line_cm-1": 318, "its_intensity_km_per_mol": 539, "total_intensity_km_per_mol": 3898, "highest_polar_longitudinal_frequency_cm-1": 594, "lines": [{"frequency_cm-1": 67, "symmetry": "Au", "relative_intensity": null, "raman_active": false, "kinetic_energy": "Pb 58%, Sr 23%, O 19%"}, {"frequency_cm-1": 80, "symmetry": "B2u (∥ b)", "relative_intensity": 5, "raman_active": false, "kinetic_energy": "Pb 82%, O 17%"}, {"frequency_cm-1": 92, "symmetry": "B3u (∥ a)", "relative_intensity": 4, "raman_active": false, "kinetic_energy": "Sr 51%, Pb 43%"}, {"frequency_cm-1": 96, "symmetry": "B1u (∥ c)", "relative_intensity": 0, "raman_active": false, "kinetic_energy": "Sr 52%, Pb 42%"}, {"frequency_cm-1": 97, "symmetry": "Au", "relative_intensity": null, "raman_active": false, "kinetic_energy": "Pb 96%"}, {"frequency_cm-1": 108, "symmetry": "Au", "relative_intensity": null, "raman_active": false, "kinetic_energy": "Sr 65%, Pb 33%"}, {"frequency_cm-1": 109, "symmetry": "B2u (∥ b)", "relative_intensity": 23, "raman_active": false, "kinetic_energy": "Sr 54%, O 26%, Pb 21%"}, {"frequency_cm-1": 111, "symmetry": "Ag", "relative_intensity": null, "raman_active": true, "kinetic_energy": "Sr 87%"}, {"frequency_cm-1": 115, "symmetry": "B2g", "relative_intensity": null, "raman_active": true, "kinetic_energy": "Sr 96%"}, {"frequency_cm-1": 116, "symmetry": "Ag", "relative_intensity": null, "raman_active": true, "kinetic_energy": "Sr 56%, O 44%"}, {"frequency_cm-1": 119, "symmetry": "B3g", "relative_intensity": null, "raman_active": true, "kinetic_energy": "Sr 87%"}, {"frequency_cm-1": 123, "symmetry": "B1g", "relative_intensity": null, "raman_active": true, "kinetic_energy": "Sr 54%, O 46%"}, {"frequency_cm-1": 131, "symmetry": "B1u (∥ c)", "relative_intensity": 6, "raman_active": false, "kinetic_energy": "Sr 62%, Pb 26%"}, {"frequency_cm-1": 139, "symmetry": "B3u (∥ a)", "relative_intensity": 0, "raman_active": false, "kinetic_energy": "Sr 59%, Pb 38%"}, {"frequency_cm-1": 146, "symmetry": "B3u (∥ a)", "relative_intensity": 7, "raman_active": false, "kinetic_energy": "Pb 72%, O 19%"}, {"frequency_cm-1": 150, "symmetry": "B2g", "relative_intensity": null, "raman_active": true, "kinetic_energy": "Sr 92%"}, {"frequency_cm-1": 153, "symmetry": "B1g", "relative_intensity": null, "raman_active": true, "kinetic_energy": "O 62%, Sr 38%"}, {"frequency_cm-1": 153, "symmetry": "Au", "relative_intensity": null, "raman_active": false, "kinetic_energy": "O 84%"}, {"frequency_cm-1": 158, "symmetry": "B2u (∥ b)", "relative_intensity": 39, "raman_active": false, "kinetic_energy": "Pb 64%, O 34%"}, {"frequency_cm-1": 163, "symmetry": "B1u (∥ c)", "relative_intensity": 33, "raman_active": false, "kinetic_energy": "Pb 74%, O 25%"}, {"frequency_cm-1": 174, "symmetry": "Au", "relative_intensity": null, "raman_active": false, "kinetic_energy": "Pb 91%"}, {"frequency_cm-1": 181, "symmetry": "B2u (∥ b)", "relative_intensity": 5, "raman_active": false, "kinetic_energy": "Pb 58%, O 26%, Sr 16%"}, {"frequency_cm-1": 182, "symmetry": "B1u (∥ c)", "relative_intensity": 16, "raman_active": false, "kinetic_energy": "O 55%, Pb 33%"}, {"frequency_cm-1": 183, "symmetry": "Ag", "relative_intensity": null, "raman_active": true, "kinetic_energy": "Sr 52%, O 48%"}, {"frequency_cm-1": 196, "symmetry": "B2g", "relative_intensity": null, "raman_active": true, "kinetic_energy": "O 93%"}, {"frequency_cm-1": 201, "symmetry": "B3u (∥ a)", "relative_intensity": 0, "raman_active": false, "kinetic_energy": "Pb 36%, Sr 32%, O 32%"}, {"frequency_cm-1": 208, "symmetry": "B1u (∥ c)", "relative_intensity": 3, "raman_active": false, "kinetic_energy": "Sr 40%, Pb 40%, O 20%"}, {"frequency_cm-1": 218, "symmetry": "B3u (∥ a)", "relative_intensity": 31, "raman_active": false, "kinetic_energy": "O 65%, Pb 18%, Sr 17%"}, {"frequency_cm-1": 227, "symmetry": "B3g", "relative_intensity": null, "raman_active": true, "kinetic_energy": "O 87%"}, {"frequency_cm-1": 232, "symmetry": "Ag", "relative_intensity": null, "raman_active": true, "kinetic_energy": "O 99%"}, {"frequency_cm-1": 236, "symmetry": "B3u (∥ a)", "relative_intensity": 91, "raman_active": false, "kinetic_energy": "O 80%, Pb 16%"}, {"frequency_cm-1": 280, "symmetry": "B1u (∥ c)", "relative_intensity": 10, "raman_active": false, "kinetic_energy": "O 84%, Pb 16%"}, {"frequency_cm-1": 287, "symmetry": "B1g", "relative_intensity": null, "raman_active": true, "kinetic_energy": "O 94%"}, {"frequency_cm-1": 294, "symmetry": "B2g", "relative_intensity": null, "raman_active": true, "kinetic_energy": "O 98%"}, {"frequency_cm-1": 300, "symmetry": "Ag", "relative_intensity": null, "raman_active": true, "kinetic_energy": "O 96%"}, {"frequency_cm-1": 302, "symmetry": "Au", "relative_intensity": null, "raman_active": false, "kinetic_energy": "O 90%"}, {"frequency_cm-1": 308, "symmetry": "B2u (∥ b)", "relative_intensity": 77, "raman_active": false, "kinetic_energy": "O 89%"}, {"frequency_cm-1": 318, "symmetry": "B1u (∥ c)", "relative_intensity": 100, "raman_active": false, "kinetic_energy": "O 89%"}, {"frequency_cm-1": 346, "symmetry": "Ag", "relative_intensity": null, "raman_active": true, "kinetic_energy": "O 100%", "motion": "stretches Pb–O"}, {"frequency_cm-1": 347, "symmetry": "B3u (∥ a)", "relative_intensity": 4, "raman_active": false, "kinetic_energy": "O 93%"}, {"frequency_cm-1": 349, "symmetry": "B1g", "relative_intensity": null, "raman_active": true, "kinetic_energy": "O 100%", "motion": "stretches Pb–O"}, {"frequency_cm-1": 350, "symmetry": "B3g", "relative_intensity": null, "raman_active": true, "kinetic_energy": "O 100%", "motion": "stretches Pb–O"}, {"frequency_cm-1": 351, "symmetry": "B2g", "relative_intensity": null, "raman_active": true, "kinetic_energy": "O 98%"}, {"frequency_cm-1": 353, "symmetry": "B1u (∥ c)", "relative_intensity": 0, "raman_active": false, "kinetic_energy": "O 98%"}, {"frequency_cm-1": 370, "symmetry": "B3g", "relative_intensity": null, "raman_active": true, "kinetic_energy": "O 100%", "motion": "stretches Pb–O"}, {"frequency_cm-1": 380, "symmetry": "Ag", "relative_intensity": null, "raman_active": true, "kinetic_energy": "O 100%", "motion": "stretches Pb–O"}, {"frequency_cm-1": 399, "symmetry": "B3u (∥ a)", "relative_intensity": 17, "raman_active": false, "kinetic_energy": "O 91%"}, {"frequency_cm-1": 401, "symmetry": "B2g", "relative_intensity": null, "raman_active": true, "kinetic_energy": "O 100%"}, {"frequency_cm-1": 502, "symmetry": "B2u (∥ b)", "relative_intensity": 0, "raman_active": false, "kinetic_energy": "O 97%", "motion": "stretches Pb–O"}, {"frequency_cm-1": 506, "symmetry": "B3u (∥ a)", "relative_intensity": 99, "raman_active": false, "kinetic_energy": "O 97%", "motion": "stretches Pb–O"}, {"frequency_cm-1": 507, "symmetry": "Au", "relative_intensity": null, "raman_active": false, "kinetic_energy": "O 97%", "motion": "stretches Pb–O"}, {"frequency_cm-1": 518, "symmetry": "Au", "relative_intensity": null, "raman_active": false, "kinetic_energy": "O 97%", "motion": "stretches Pb–O"}, {"frequency_cm-1": 519, "symmetry": "B2u (∥ b)", "relative_intensity": 84, "raman_active": false, "kinetic_energy": "O 97%", "motion": "stretches Pb–O"}, {"frequency_cm-1": 528, "symmetry": "B1u (∥ c)", "relative_intensity": 67, "raman_active": false, "kinetic_energy": "O 97%", "motion": "stretches Pb–O"}, {"frequency_cm-1": 570, "symmetry": "B1g", "relative_intensity": null, "raman_active": true, "kinetic_energy": "O 99%", "motion": "stretches Pb–O"}, {"frequency_cm-1": 589, "symmetry": "B2g", "relative_intensity": null, "raman_active": true, "kinetic_energy": "O 100%", "motion": "stretches Pb–O"}, {"frequency_cm-1": 598, "symmetry": "B3g", "relative_intensity": null, "raman_active": true, "kinetic_energy": "O 100%", "motion": "stretches Pb–O"}]}, "ground_state": {"method": "r²SCAN", "program": "dft", "energy_above_hull_meV_per_atom": 0, "magnetic_order": "none"}, "notes_on_the_results": {"notes": ["The second strongest line, at 506 cm⁻¹, is 99% as strong as the strongest, so a small error could make them change places.", "The Born charges, as means over directions and each element's atoms, are 2.48 for Sr, 4.64 for Pb and −2.37 for O. A line's dipole needn't follow from the mean Born charges, since their principal values run from −3.41 to −1.72 for O.", "The remaining notes are on the crystal's structure and ground state.", "Learned potentials relaxed some other structures of this formula and put them higher, and DFT didn't calculate them, so one may still be lower.", "At its size, the gap in r²SCAN is typically 20 to 40% too narrow, by our tests, and can be under half the real one."]}, "run_times": {"this_property": ["r²SCAN DFPT Γ-point phonons, permittivity and Born charges with their ground state (20 atoms, 90 k-points, further k-points of its own for the field's response): 82 s on 16 vCPUs (AMD EPYC)."]}}